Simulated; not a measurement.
{"formula": "BaCuSeF", "space_group": "P4/nmm", "property": "infrared spectrum", "method": {"name": "r²SCAN, from the harmonic vibrations at Γ and the Born charges", "program": "dft", "known_error": "In our tests of r²SCAN on 200 measured infrared and Raman lines of 41 crystals, half of the frequencies were within 1.6% and nine in ten within 7%, soft ones worst, but no intensity was compared with a measurement."}, "notes": ["By symmetry, the optical modes are 2A1g + 2B1g + 4Eg, seen in Raman spectra alone; and 3A2u + 3Eu, seen in infrared spectra alone.", "The lines are at their harmonic, transverse frequencies. Stability away from Γ wasn't calculated. Only some are described one by one, mostly the strongest. Intensities are areas, averaged over directions and for a mole of the formula as it's written. A relative one has the largest as 100, and is null where symmetry forbids the line. Brackets give the direction of the field that is absorbed. Only the main shares of the kinetic energy are given. A line with no motion named may still stretch bonds.", "The remaining notes are on the crystal's structure and ground state.", "r²SCAN puts Cu's and Ag's filled d levels too high, so such a compound's gap is typically 0.6 to 1.1 eV too narrow, and can close."], "caution": "Some of these results are doubtful; see the notes after them.", "structure": {"origin_choice": 2, "cell": {"a": 4.221, "c": 9.174}, "sites": [["Ba", "2c", 0.25, 0.25, 0.3289], ["Cu", "2a", 0.75, 0.25, 0], ["Se", "2c", 0.25, 0.25, 0.8484], ["F", "2b", 0.75, 0.25, 0.5]], "relaxed_in": "r²SCAN", "starting_structure": "a calculated one from the Materials Project"}, "values": {"infrared_active_lines": 6, "strongest_line_cm-1": 275, "its_intensity_km_per_mol": 307, "total_intensity_km_per_mol": 909, "highest_polar_longitudinal_frequency_cm-1": 355, "lines": [{"frequency_cm-1": 16, "symmetry": "Eg", "relative_intensity": null, "raman_active": true, "kinetic_energy": "Cu 71%, Se 26%"}, {"frequency_cm-1": 87, "symmetry": "A2u (∥ c)", "relative_intensity": 14, "raman_active": false, "kinetic_energy": "Ba 47%, Se 31%, Cu 20%"}, {"frequency_cm-1": 116, "symmetry": "Eu (⊥ c)", "relative_intensity": 73, "raman_active": false, "kinetic_energy": "Se 69%, Cu 22%", "motion": "stretches Cu–Se"}, {"frequency_cm-1": 128, "symmetry": "A2u (∥ c)", "relative_intensity": 17, "raman_active": false, "kinetic_energy": "Cu 58%, Se 39%", "motion": "stretches Cu–Se"}, {"frequency_cm-1": 205, "symmetry": "Eu (⊥ c)", "relative_intensity": 92, "raman_active": false, "kinetic_energy": "F 88%", "motion": "stretches Ba–F"}, {"frequency_cm-1": 275, "symmetry": "A2u (∥ c)", "relative_intensity": 100, "raman_active": false, "kinetic_energy": "F 89%", "motion": "stretches Ba–F"}], "all_absorbing_lines_cm-1": [69, 87, 116, 128, 205, 275], "their_relative_intensities": [0, 14, 73, 17, 92, 100]}, "ground_state": {"method": "r²SCAN", "program": "dft", "energy_above_hull_meV_per_atom": 0, "magnetic_order": "none"}, "notes_on_the_results": {"notes": ["The second strongest line, at 205 cm⁻¹, is 92% as strong as the strongest, so a small error could make them change places.", "The Born charges, as means over directions and each element's atoms, are 2.97 for Ba, 0.88 for Cu, −2.11 for Se and −1.74 for F.", "The lowest vibration at Γ, at 16 cm⁻¹, is too near zero to tell whether the crystal would distort."]}, "run_times": {"this_property": ["r²SCAN DFPT Γ-point phonons, permittivity and Born charges with their ground state (8 atoms, 100 k-points, 400-point k-mesh for the field's response in a reduced basis): 1.8 min on 16 vCPUs (AMD EPYC)."]}}